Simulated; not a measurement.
{"formula": "TiTa3", "space_group": "P4/mmm", "property": "magnetic ground state among collinear orders", "method": {"name": "r²SCAN", "program": "dft", "known_error": "On metals with no moment on V to Ni or in an f shell in our tests, it told rightly whether a magnet has a net moment or is an antiferromagnet in 4 of 7, gave moments to 7 of 18 that have no magnetic order, and made weak magnets' moments several times too large. Its competing phases and elements may have used any of our builds. Put on one zero, their energies agreed within 0.13 meV per atom in nine of ten, but about one magnetic run in fifty ended in another state."}, "notes": ["The moments are spins alone, and a site's is that within a sphere whose radius is about 0.4 of its atom's shortest bond.", "A label such as Ta1 counts that element's sites, in the structure's order.", "The values with spin–orbit coupling rest on a further run, with no atom moved and the spins started along c. All the others leave it out.", "r²SCAN can give a metal moments that are too large, or that the real one lacks, and can choose the wrong order."], "caution": "Some of these results are doubtful; see the notes after them.", "values": {"magnetic_order": "antiferromagnetic", "kind_of_order_is_decided_in_this_method": true, "net_moment_μB_per_formula_unit": 0.0, "site_moments_μB": {"Ti": [0.69, -0.69], "Ta1": [0.2, -0.2]}, "with_spin_orbit": {"sizes_of_spin_moments_μB": {"Ti": 0.64, "Ta": {"from": 0.0, "to": 0.2}}}, "without_it_on_the_same_k_points": {"sizes_of_spin_moments_μB": {"Ti": 0.61, "Ta": {"from": 0.0, "to": 0.19}}}, "list_of_orders": [{"order": "the ground state's order (spins opposed in all of the Ti–Ti pairs at 3.30 Å and none at 4.64 Å)", "energy_meV_per_magnetic_atom": -17.4}, {"order": "spins opposed in all of the Ti–Ti pairs at 3.30 Å and half at 4.64 Å", "energy_meV_per_magnetic_atom": -7.4}, {"order": "spins opposed in all of the Ti–Ti pairs at 3.30 Å and all at 4.64 Å", "energy_meV_per_magnetic_atom": -4.4}, {"order": "parallel spins (0.2 μB on Ti)", "energy_meV_per_magnetic_atom": 0}]}, "structure": {"cell": {"a": 4.665, "c": 3.279}, "sites": [["Ti", "1a", 0, 0, 0], ["Ta", "1c", 0.5, 0.5, 0], ["Ta", "2e", 0, 0.5, 0.5]], "relaxed_in": "r²SCAN", "starting_structure": "a calculated one from the Alexandria database"}, "ground_state": {"method": "r²SCAN", "program": "dft", "energy_above_hull_meV_per_atom": 63}, "notes_on_the_results": {"notes": ["By their coarse meshes of k-points, the list's energies can be several meV off.", "Spins are opposed in all of the Ti–Ti pairs at 3.28 Å and in none at 4.66 Å. The spins form alternating (001) layers, 3.3 Å apart.", "This is the lowest state found from seven collinear starts. The list's distances and energies, per Ti, are from rougher runs with fewer k-points, on the structure relaxed from parallel spins. With the two compared states relaxed and with the full k-points, this state lies 15.9 meV per Ti below parallel spins. The list leaves out the state without moments, which lies at +0.6."]}}